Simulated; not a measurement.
{"formula": "LaAgTe2", "space_group": "P2_1/c", "property": "lattice thermal conductivity", "of": {"temperature_K": 600}, "method": {"name": "the phonons' Boltzmann equation with three-phonon, four-phonon and isotope scattering, and wave-like tunnelling between branches, on forces from r²SCAN+rVV10", "program": "The DFT code, phono3py 4.13 and FourPhonon 1.3, with our own scripts for the force constants", "known_error": "In our tests near 300 K, some in PBEsol, crystals that were too anharmonic for this method or had imaginary modes came out at 0.3 to 4 times the measured value."}, "notes": ["The crystal is taken as perfectly ordered, and any mixing of its elements on one kind of site, as in a solid solution, would usually lower the conductivity, and greatly if their masses differ widely.", "An element's sites are numbered in the order in which the structure lists them.", "Wavevectors q are in the reciprocal axes of the conventional cell.", "The values leave out spin–orbit coupling.", "The remaining notes are on the crystal's structure and ground state.", "r²SCAN+rVV10 puts Cu's and Ag's filled d levels too high, so such a compound's gap is typically 0.6 to 1.1 eV too narrow, and can close.", "With spin–orbit coupling a gap in r²SCAN+rVV10 is usually too narrow, so it needn't be nearer the real one than the gap without."], "caution": "Some of these results are doubtful; see the notes after them.", "values": {"conductivity_W_per_m_K": null}, "structure": {"cell": {"a": 7.352, "b": 8.204, "c": 7.942, "beta": 96.54}, "sites": [["Ag", "4e", 0.066, 0.1635, 0.0402], ["La", "4e", 0.3036, 0.5429, 0.2008], ["Te", "4e", 0.1125, 0.6023, 0.7891], ["Te", "4e", 0.4302, 0.225, 0.9986]], "relaxed_in": "r²SCAN+rVV10", "starting_structure": "a calculated one from the Alexandria database"}, "ground_state": {"method": "r²SCAN+rVV10", "program": "dft", "energy_above_hull_meV_per_atom": 6, "magnetic_order": "none"}, "notes_on_the_results": {"notes": ["The conductivity isn't settled, since in displacements as large as thermal motion's at 600 K the cubic forces are 31.6% of the harmonic ones, and we trust force constants of the lattice at rest only up to 30%. The fitted force constants give no imaginary phonon.", "Its phonons' widths are on average 9.2% of their frequencies, where we trust this perturbation theory only up to 8%. The solution itself came to 0.58 W/(m K), as a mean over directions. That and the figures below may be far off, and count as no values. In our tests, crystals that were too anharmonic mostly came out at 0.4 to 0.9 times their measured conductivities, but CuI at 4 times. The force constants were fitted to the forces in 86 randomly displaced supercells, with Born charges found by perturbation theory with r²SCAN.", "By direction, the solution came to 0.47 W/(m K) along a, 0.67 along b and 0.60 along c.", "The heat capacity is 1.39 MJ/(m³ K). In displacements as large as classical thermal motion's, the cubic forces are 32% of the harmonic ones. The strongest bonds set that figure, which says little of a loosely held atom. Over all the modes, most of which carry little heat, the phonons' widths are on average 9.2% of their frequencies. Four-phonon collisions make 18% of the scattering of those that carry the heat.", "Half of the heat is carried by phonons below 23 cm⁻¹, and nine tenths below 85, in a spectrum that reaches 159. Half is carried by free paths of over 13 nm, in modes that hold 0.46% of the heat capacity. Half is carried by phonons that are faster than 1.6 km/s, and half by those that live longer than 7.6 ps. These medians follow whichever modes still carry the heat, so more scattering can raise them.", "By frequency, in steps of 20 cm⁻¹ from zero, the shares of the heat are 35, 45, 6, 4, 5 and 3%, with 2% above 120. By branch, counted from the lowest at each wavevector, the first 6 carry 30, 24, 24, 2, 1 and 1%, and the other 42 together 17%.", "These are the 8 modes with the largest shares of the heat on this mesh of 441 wavevectors, each with its number of equivalent wavevectors, its frequency, speed and lifetime, and their joint share: branch 3 at q = (0, 1/7, 0), ×2, 20 cm⁻¹, 3.3 km/s, 19 ps, 4.3%; branch 3 at q = (1/9, 0, 0), ×2, 14 cm⁻¹, 2.9 km/s, 29 ps, 4.2%; branch 3 at q = (0, 0, 1/7), ×2, 21 cm⁻¹, 3.3 km/s, 11 ps, 2.5%; branch 1 at q = (0, 0, 1/7), ×2, 10 cm⁻¹, 1.7 km/s, 42 ps, 2.5%; branch 1 at q = (1/9, 0, 0), ×2, 8 cm⁻¹, 1.8 km/s, 46 ps, 2.4%; branch 3 at q = (1/9, 0, −1/7), ×2, 23 cm⁻¹, 3.0 km/s, 15 ps, 2.3%; branch 3 at q = (1/9, 1/7, 0), ×4, 25 cm⁻¹, 2.9 km/s, 8.3 ps, 2.2%; branch 1 at q = (1/9, 1/7, 0), ×4, 12 cm⁻¹, 1.6 km/s, 27 ps, 2.2%. The modes nearest Γ also stand for the longer waves that the mesh misses, so their shares, and those of the lowest frequencies, depend on the mesh. The four-phonon rates are sampled at random, so the lifetime and share of a mode that is scattered mostly that way can be far off.", "It would be 15% higher without four-phonon scattering, the same with one isotope of each element, and the same by relaxation times, which treat every collision as resisting the flow. Tunnelling between modes gives 35% of it, or 0.20 W/(m K), which is left out of the shares of the heat above. Our own correction for the longest sound waves, which phono3py's mesh samples poorly, gives 11% of the conductivity. In grains of 100 nm, whose walls scatter every phonon, it is 0.51 W/(m K), or 88% as much. That includes 0.20 W/(m K) of tunnelling, which was calculated again with the walls' scattering added to the modes' widths. Of the heat in those grains, tunnelling aside, half is carried below 27 cm⁻¹ and nine tenths below 92, and the lowest three branches carry 73%. With tunnelling, the conductivity within such a grain is 0.40 W/(m K) along a, 0.59 along b and 0.52 along c. Tunnelling isn't calculated again for the mean values without four-phonon scattering and with one isotope of each element, but is held at 0.20 W/(m K).", "By the fitted force constants, the lowest optical mode at Γ is 40 cm⁻¹, with 53% of its kinetic energy on Ag, 36% on Te (25% on Te1 and 11% on Te2) and 11% on La; and the lowest mode of the waves that double the cell, at q = (1/2, 0, 0), is 27 cm⁻¹, with 55% of its kinetic energy on Ag and 37% on Te (32% on Te1). Under 40 cm⁻¹ the fit can be off by tens of cm⁻¹, and can hide a weak instability. A mode can be low because its atoms are heavy, so these shares needn't show which atom is held most loosely.", "At 600 K its phonons are strongly damped. Heat then also shifts their frequencies, which is left out, and can change the value by a third or more.", "A separate calculation of its harmonic spectrum, by frozen waves, found no imaginary mode at its own wavevectors."]}, "run_times": {"this_property": ["Drawing of randomly displaced supercells: 2 s on 4 vCPUs (Intel Xeon).", "r²SCAN+rVV10 single point, 90 runs: from 10 s (48 atoms, 4 k-points) to 65 s (80 atoms, 2×2×2 k-mesh) on 16 vCPUs, summing to 40 min.", "r²SCAN DFPT permittivity and Born charges with their ground state (16 atoms, 54 k-points, 160-point k-mesh for the density and further k-points of its own for the field's response): 6.2 min on 16 vCPUs (Intel Xeon).", "phono3py and FourPhonon, phonon Boltzmann transport with three-phonon scattering and randomly sampled four-phonon processes, after a fit of force constants to given forces (16 atoms, 441 three-phonon q-points): 3.5 min on 16 vCPUs (AMD EPYC).", "Together these used 13 vCPU-hours."]}}